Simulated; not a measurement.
{"formula": "Ag2Ga2TeS3", "space_group": "C2", "property": "elastic stiffness", "method": {"name": "r²SCAN, from the stresses under strains of about 1% with the atoms relaxed, at 0 K", "program": "dft", "known_error": "In our tests of r²SCAN on semiconductors and insulators without moments, the bulk modulus was typically 6% from the measured one (167 crystals), and the shear modulus 4%, mostly too high (57)."}, "notes": ["The constants are the independent ones, in Voigt's notation, with x along a and y in the plane of a and b.", "The first three moduli are a polycrystal's, as Hill's means of Reuss's and Voigt's bounds, and they give the sound speeds and the Debye temperature. The hydrostatic bulk modulus is a single crystal's, in the limit of zero pressure. The minimum conductivity is Cahill's estimate of what vibrations alone would carry in the same solid fully disordered, at high temperature, and isn't the crystal's.", "An elastically stable crystal can still have unstable vibrations.", "The values leave out spin–orbit coupling.", "The remaining notes are on the crystal's structure and ground state.", "r²SCAN puts Cu's and Ag's filled d levels too high, so such a compound's gap is typically 0.6 to 1.1 eV too narrow, and can close."], "values": {"bulk_modulus_GPa": 58.9, "shear_modulus_GPa": 18.4, "young_modulus_GPa": 49.9, "poisson_ratio": 0.36, "elastically_stable": true, "elastic_constants_GPa": {"C11": 79.9, "C12": 48.2, "C13": 45.6, "C22": 72.4, "C23": 51.0, "C33": 92.5, "C44": 22.8, "C55": 17.1, "C66": 25.5, "C15": -9.8, "C25": 0.4, "C35": 4.7, "C46": -3.8}, "density_g_per_cm3": 5.1, "hydrostatic_bulk_modulus_GPa": 58.5, "bulk_modulus_bounds_GPa": [58.5, 59.4], "shear_modulus_bounds_GPa": [17.0, 19.7], "universal_anisotropy_index": 0.83, "bulk_over_shear_modulus": 3.21, "young_moduli_along_x_y_z_GPa": [38.2, 34.5, 50.6], "linear_compressibilities_along_x_y_z_per_TPa": [6.66, 6.79, 3.65], "longitudinal_sound_speed_km_per_s": 4.04, "transverse_sound_speed_km_per_s": 1.9, "mean_sound_speed_km_per_s": 2.13, "debye_temperature_K": 222, "minimum_lattice_thermal_conductivity_W_per_m_K": 0.53}, "structure": {"cell": {"a": 12.124, "b": 5.797, "c": 6.044, "beta": 117.53}, "sites": [["Ag", "4c", 0.143, 0, 0.8735], ["Ga", "4c", 0.1292, 0.4557, 0.3928], ["Te", "2a", 0, 0.703, 0], ["S", "2b", 0, 0.2462, 0.5], ["S", "4c", 0.2492, 0.7123, 0.7033]], "relaxed_in": "r²SCAN", "starting_structure": "a calculated one, made by putting other elements into a structure from the Materials Project or the Crystallography Open Database and relaxing it with the learned potential PET-OMat"}, "ground_state": {"method": "r²SCAN", "program": "dft", "energy_above_hull_meV_per_atom": 25, "magnetic_order": "none"}, "run_times": {"this_property": ["r²SCAN relaxation in a fixed cell for the elastic constants, 9 runs (8 atoms, 120 k-points): from 13 s (3 steps) to 26 s (6 steps) on 16 vCPUs (AMD EPYC), summing to 2.9 min."]}}